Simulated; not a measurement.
{"material": "amorphous SiO₂/largely crystalline HfO₂ with an oxide layer of 75% P and 25% Pr", "family": "dipole layers between amorphous silica and largely crystalline hafnia", "design": {"dopant": "P", "codopant": "Pr", "share": 25}, "added_cations_1e14_per_cm2": {"P": 5.44, "Pr": 1.81}, "method": "Learned potentials made this structure. NEP89 quenched the two films, and PET-MAD relaxed them, and then, with every mass set to 25 u, melted the middle of the stack at 5000 K, held it at 3200 K for 4.5 ps, cooled it to 1400 K in 9 ps and then to 100 K, and relaxed it. r²SCAN in our DFT code at 500 eV (PAW, Γ point, dipole correction) then relaxed it for up to 12 steps, towards 0.12 eV/Å. Atoms tagged 0 stayed where the potentials put them, and those tagged 2 moved as one body. The undoped stacks' and crystalline oxides' values were calculated beforehand in our DFT code, with the same PAW files. A threshold shift is the vacuum step of a blank, which is the same stack with a layer of HfO₂, less this stack's. The learned potential is poor for open 4f shells, so it melted La in place of Pr, and only the DFT relaxation tells the two apart. There Pr is trivalent, with its 4f electrons held in the core, so their levels are left out of the gap. In trials with P alone, no chain of bonds joined the silica to the hafnia in 3 of 16 cells. The shift of such a cell is that of two separate faces with the oxide between them, and not of a bonded gate stack.", "check_against_measurements": "This method missed its check: for six elements, differences between mean shifts were 0.32 V off, where 0.25 was allowed and predicting no change gives 0.44. That supports a large change's direction, and not its size. The other quantities are unchecked. No measured shift was compared for P. No measured shift was compared for Pr.", "limits": "There is no silicon channel, gate metal or fixed charge, and the layer was put at the interface by hand. The potentials have no explicit long-range electrostatics. PET-MAD's energies favour large dipoles more than r²SCAN's do, so it probably exaggerates differences between layers. The slab's free faces can set its gap. The melt's height is fixed by an assumed volume for each oxide, which the added thickness mostly repeats.", "note": "This is one small glass. Its step scatters from glass to glass by 0.6 to 1.2 V, depending on the layer, so only the mean of many is a prediction. A state's shares are as our DFT code divides it among the atoms, and another division would give other shares.", "caution": "Some of these results are doubtful; see the notes after them.", "zero_of_the_shifts": "The blank only adds HfO₂ to HfO₂, which should shift nothing, yet its vacuum step lies 0.26 ± 0.05 V from that of the stack with no layer, for an unknown cause. So the zero of these shifts is unsure by about that much, and those from the blank were mostly more negative than the measured ones.", "threshold_shift_of_all_cells_V": {"mean": -0.481, "standard_error": 0.098, "cells": 127, "mean_from_the_stack_with_no_layer": -0.208}, "r2SCAN": {"vacuum_step_hafnia_less_silica_eV": -1.399, "slab_gap_eV": 4.047, "highest_filled_state_shares": {"O": 0.96, "Si": 0.0, "Hf": 0.02, "P": 0.01, "Pr": 0.01}, "lowest_empty_state_shares": {"O": 0.4, "Si": 0.0, "Hf": 0.6, "P": 0.0, "Pr": 0.0}, "threshold_shift_V": -0.463, "largest_force_left_eV_per_angstrom": 0.711, "dopants": {"P": {"effective_coordination_number": 3.85, "oxygen_bond_angstrom": 1.545, "share_of_its_oxygens_on_Si": 0.0, "share_of_its_oxygens_on_Hf": 0.57}, "Pr": {"effective_coordination_number": 4.64, "oxygen_bond_angstrom": 2.379, "share_of_its_oxygens_on_Si": 0.36, "share_of_its_oxygens_on_Hf": 0.18}}, "Si_O_Si_bridges": 47, "oxygens_on_one_Si": 2, "O_O_bonds": 0}, "structure_from_the_learned_potentials": {"cell_angstrom": [10.5, 10.5, 30.0], "elements": "O O O O Si O Si O O O O O Si O O Si Si Si O Si Si O O O Si O Si O O Si O O O Si O O O O O Si Si O O Si O O O O O Si Si O O O O O O Si Si O Si O O O Si Si O O Si O O Si O Hf Hf O O O O O O O O O O O O Hf O O Hf Hf O O O Hf Hf O O Hf O Hf Hf O Hf Hf Hf Hf O O Hf O Hf O O O O O O O O O O Hf O O O O Hf Hf Hf Hf O O O O Hf O Hf O O Hf O O O O O P O P P O O O O O P O O O O Pr P Pr O O O O O P", "tags": "01001111001000010100011011110001001000001110110010001011111100011010110121211222221112211222122211121112112111222212111121112122211212222221211111111111111111111111111111", "positions_angstrom": [[7.958, 3.794, 7.546], [6.033, 8.477, 9.982], [5.118, 6.359, 5.246], [9.864, 5.05, 5.995], [2.916, 9.668, 9.441], [0.818, 2.798, 9.692], [3.461, 4.254, 10.965], [6.421, 10.007, 12.036], [9.252, 0.925, 7.697], [0.346, 1.408, 5.564], [4.998, 4.062, 11.491], [6.62, 9.999, 7.56], [1.799, 3.466, 8.508], [5.679, 4.941, 7.334], [5.818, 0.955, 5.386], [0.246, 7.624, 11.901], [1.825, 1.175, 6.242], [6.028, 8.475, 11.625], [1.164, 7.209, 6.452], [4.845, 2.131, 5.937], [5.746, 4.946, 5.702], [6.559, 3.57, 9.589], [6.857, 2.184, 11.796], [1.703, 10.051, 6.247], [0.965, 1.311, 10.326], [4.62, 7.862, 12.331], [8.135, 6.291, 11.615], [7.544, 4.787, 11.771], [5.318, 7.782, 7.575], [0.31, 5.913, 7.026], [3.46, 8.271, 5.9], [2.631, 3.324, 11.963], [8.858, 8.914, 8.726], [5.643, 9.071, 8.508], [2.983, 8.637, 10.654], [2.117, 8.838, 8.326], [7.311, 4.863, 5.237], [4.976, 3.59, 5.185], [1.847, 2.175, 7.53], [2.095, 8.552, 6.727], [9.414, 7.496, 9.28], [10.344, 9.056, 12.537], [7.819, 0.498, 10.026], [9.296, 1.217, 6.067], [9.63, 6.485, 12.27], [3.14, 3.872, 9.369], [4.357, 10.012, 8.826], [9.771, 6.56, 8.052], [8.277, 6.644, 10.042], [6.4, 3.652, 8.018], [5.002, 7.804, 5.975], [8.697, 2.614, 5.491], [0.189, 7.721, 10.276], [8.28, 0.032, 5.518], [10.358, 0.241, 9.851], [8.812, 0.618, 12.554], [3.294, 5.9, 11.008], [9.003, 0.019, 9.015], [7.482, 0.697, 11.622], [1.764, 7.34, 12.472], [6.719, 10.214, 5.922], [3.318, 1.574, 5.664], [5.481, 2.404, 7.447], [0.826, 1.191, 11.958], [10.351, 0.173, 12.869], [8.514, 4.124, 6.049], [2.369, 0.601, 9.928], [6.064, 8.851, 5.298], [6.515, 3.651, 11.191], [7.135, 7.436, 12.183], [1.253, 4.799, 7.759], [3.183, 7.378, 11.628], [6.192, 2.492, 22.991], [8.591, 9.607, 20.61], [7.657, 2.489, 24.384], [5.254, 3.154, 19.221], [9.808, 4.265, 21.216], [0.939, 5.992, 22.994], [0.94, 9.496, 22.991], [0.942, 2.495, 23.001], [8.915, 9.505, 22.793], [3.703, 7.746, 24.75], [10.183, 0.793, 21.088], [7.333, 4.422, 20.232], [10.018, 7.716, 21.203], [6.51, 4.237, 24.813], [3.666, 9.506, 22.794], [0.564, 0.754, 18.851], [4.385, 9.133, 18.937], [3.702, 4.244, 24.761], [5.079, 7.74, 23.284], [7.662, 5.989, 24.383], [5.506, 7.428, 17.236], [1.265, 7.744, 24.803], [8.918, 2.493, 22.802], [5.073, 0.742, 23.283], [2.893, 9.603, 17.45], [1.293, 8.215, 17.587], [8.802, 9.433, 16.456], [10.324, 0.745, 23.286], [4.487, 0.711, 21.141], [5.975, 7.928, 19.034], [3.544, 9.412, 20.743], [6.515, 7.74, 24.809], [3.412, 6.058, 20.648], [4.8, 7.493, 15.472], [7.662, 9.494, 24.38], [3.67, 2.497, 20.513], [9.995, 9.423, 19.256], [10.199, 6.057, 19.235], [2.412, 5.992, 24.38], [6.189, 9.491, 22.994], [2.41, 2.493, 24.388], [8.949, 4.244, 24.757], [0.585, 0.307, 14.278], [1.258, 0.742, 24.812], [2.224, 6.257, 19.088], [2.453, 4.206, 20.458], [4.871, 7.751, 21.021], [5.339, 5.757, 19.32], [8.949, 0.741, 24.758], [7.667, 0.859, 20.673], [4.964, 4.365, 21.211], [8.876, 6.05, 20.719], [6.506, 0.742, 24.809], [2.371, 1.706, 19.4], [3.7, 0.745, 24.757], [1.261, 4.246, 24.815], [10.327, 7.745, 23.281], [8.978, 2.385, 20.643], [0.893, 7.842, 19.517], [10.326, 4.241, 23.289], [2.3, 7.728, 21.08], [8.916, 5.995, 22.797], [8.954, 7.746, 24.75], [3.669, 5.99, 22.797], [2.411, 9.497, 24.378], [3.667, 2.497, 22.802], [5.074, 4.238, 23.288], [6.888, 0.613, 16.484], [6.19, 5.988, 22.998], [1.024, 4.506, 18.764], [2.206, 4.482, 17.158], [3.121, 8.603, 15.732], [8.903, 0.918, 18.018], [2.189, 3.914, 14.784], [8.39, 4.68, 15.292], [5.483, 0.271, 15.719], [9.0, 7.17, 14.854], [2.275, 5.136, 15.729], [5.839, 4.398, 19.878], [8.115, 6.109, 17.026], [7.28, 9.536, 18.507], [10.44, 2.706, 19.228], [3.681, 5.782, 15.523], [6.579, 6.455, 14.913], [8.593, 4.506, 16.915], [5.066, 1.285, 14.679], [7.593, 7.665, 20.313], [10.065, 4.401, 17.194], [5.688, 9.36, 15.138], [0.388, 8.484, 15.523], [7.984, 6.245, 15.409], [2.64, 2.03, 13.804], [7.65, 3.619, 17.596], [1.967, 9.733, 19.539], [1.423, 0.392, 17.116], [4.444, 0.29, 16.849], [1.206, 6.169, 15.484], [8.029, 10.358, 17.348]]}, "structure_after_r2SCAN": {"cell_angstrom": [10.5, 10.5, 30.0], "elements": "O O O O Si O Si O O O O O Si O O Si Si Si O Si Si O O O Si O Si O O Si O O O Si O O O O O Si Si O O Si O O O O O Si Si O O O O O O Si Si O Si O O O Si Si O O Si O O Si O Hf Hf O O O O O O O O O O O O Hf O O Hf Hf O O O Hf Hf O O Hf O Hf Hf O Hf Hf Hf Hf O O Hf O Hf O O O O O O O O O O Hf O O O O Hf Hf Hf Hf O O O O Hf O Hf O O Hf O O O O O P O P P O O O O O P O O O O Pr P Pr O O O O O P", "tags": "01001111001000010100011011110001001000001110110010001011111100011010110121211222221112211222122211121112112111222212111121112122211212222221211111111111111111111111111111", "positions_angstrom": [[7.958, 3.794, 7.546], [6.05, 8.476, 9.956], [5.118, 6.359, 5.246], [9.864, 5.05, 5.995], [2.884, 9.736, 9.414], [0.756, 2.831, 9.655], [3.362, 4.442, 10.942], [6.314, 10.057, 11.977], [9.252, 0.925, 7.697], [0.346, 1.408, 5.564], [4.881, 4.165, 11.467], [6.62, 9.999, 7.56], [1.799, 3.466, 8.508], [5.679, 4.941, 7.334], [5.818, 0.955, 5.386], [0.19, 7.696, 11.99], [1.825, 1.175, 6.242], [5.948, 8.51, 11.592], [1.164, 7.209, 6.452], [4.845, 2.131, 5.937], [5.746, 4.946, 5.702], [6.512, 3.643, 9.592], [6.714, 2.226, 11.74], [1.703, 10.051, 6.247], [0.909, 1.346, 10.278], [4.52, 7.968, 12.21], [8.067, 6.333, 11.653], [7.46, 4.827, 11.801], [5.318, 7.782, 7.575], [0.31, 5.913, 7.026], [3.46, 8.271, 5.9], [2.368, 3.809, 12.01], [8.858, 8.914, 8.726], [5.643, 9.071, 8.508], [2.793, 8.82, 10.707], [2.117, 8.838, 8.326], [7.311, 4.863, 5.237], [4.976, 3.59, 5.185], [1.847, 2.175, 7.53], [2.095, 8.552, 6.727], [9.4, 7.492, 9.3], [10.369, 9.173, 12.642], [7.693, 0.53, 9.913], [9.296, 1.217, 6.067], [9.518, 6.617, 12.392], [3.108, 3.87, 9.393], [4.357, 10.012, 8.826], [9.771, 6.56, 8.052], [8.278, 6.634, 10.075], [6.4, 3.652, 8.018], [5.002, 7.804, 5.975], [8.697, 2.614, 5.491], [0.113, 7.77, 10.358], [8.28, 0.032, 5.518], [10.269, 0.273, 9.896], [8.702, 0.652, 12.344], [3.262, 6.084, 10.785], [8.946, 0.023, 9.003], [7.329, 0.749, 11.497], [1.724, 7.346, 12.461], [6.719, 10.214, 5.922], [3.318, 1.574, 5.664], [5.481, 2.404, 7.447], [0.796, 1.283, 11.923], [10.224, 0.324, 12.766], [8.514, 4.124, 6.049], [2.306, 0.686, 9.804], [6.064, 8.851, 5.298], [6.398, 3.725, 11.191], [7.026, 7.457, 12.17], [1.253, 4.799, 7.759], [3.093, 7.487, 11.55], [4.748, 3.949, 22.987], [7.286, 11.082, 20.591], [6.213, 3.947, 24.379], [3.926, 4.636, 19.247], [8.448, 5.702, 21.188], [-0.505, 7.449, 22.99], [-0.505, 10.954, 22.986], [-0.502, 3.952, 22.996], [7.471, 10.962, 22.789], [2.259, 9.203, 24.746], [8.758, 2.215, 21.137], [5.906, 5.992, 20.344], [8.666, 9.152, 21.189], [5.065, 5.695, 24.809], [2.222, 10.964, 22.79], [-0.709, 2.124, 18.671], [3.104, 10.592, 18.872], [2.257, 5.701, 24.756], [3.635, 9.198, 23.28], [6.218, 7.446, 24.378], [4.424, 8.698, 17.286], [-0.18, 9.202, 24.799], [7.473, 3.95, 22.797], [3.629, 2.2, 23.279], [1.623, 10.88, 17.355], [-0.062, 9.615, 17.556], [7.593, 10.324, 16.368], [8.879, 2.202, 23.281], [3.121, 2.159, 21.139], [4.684, 9.376, 19.052], [2.202, 10.871, 20.694], [5.07, 9.197, 24.805], [2.04, 7.513, 20.644], [3.586, 8.496, 15.602], [6.218, 10.951, 24.376], [2.31, 3.943, 20.513], [8.716, 10.872, 19.274], [8.869, 7.46, 19.227], [0.967, 7.449, 24.376], [4.745, 10.949, 22.99], [0.966, 3.951, 24.384], [7.505, 5.701, 24.753], [0.057, 0.704, 14.269], [-0.186, 2.199, 24.808], [0.894, 7.654, 19.047], [1.076, 5.649, 20.517], [3.493, 9.232, 21.025], [3.918, 7.234, 19.365], [7.504, 2.199, 24.754], [6.344, 2.306, 20.433], [3.539, 5.825, 21.226], [7.525, 7.494, 20.706], [5.062, 2.2, 24.805], [1.026, 3.156, 19.417], [2.256, 2.202, 24.752], [-0.183, 5.703, 24.81], [8.882, 9.202, 23.277], [7.643, 3.829, 20.571], [-0.462, 9.245, 19.492], [8.881, 5.699, 23.285], [0.938, 9.19, 21.027], [7.472, 7.452, 22.793], [7.51, 9.203, 24.746], [2.225, 7.447, 22.793], [0.966, 10.954, 24.374], [2.222, 3.954, 22.798], [3.63, 5.696, 23.284], [5.72, 1.568, 16.213], [4.746, 7.445, 22.994], [-0.252, 5.853, 18.824], [1.011, 5.58, 17.306], [1.919, 9.534, 15.885], [7.794, 2.055, 17.582], [1.301, 4.741, 14.974], [6.958, 5.544, 15.572], [4.36, 1.23, 15.44], [7.839, 7.867, 14.841], [1.259, 6.022, 15.816], [4.445, 5.891, 19.928], [6.829, 7.185, 17.11], [6.099, 10.831, 18.402], [9.12, 4.024, 19.21], [2.657, 6.7, 15.753], [5.338, 7.447, 14.96], [7.392, 5.625, 17.147], [4.1, 2.226, 14.332], [6.247, 9.117, 20.348], [8.902, 5.698, 17.202], [4.448, 10.294, 14.924], [-0.771, 9.188, 15.47], [6.704, 7.157, 15.484], [1.838, 2.791, 13.952], [6.686, 4.772, 18.137], [0.682, 11.144, 19.421], [0.33, 1.842, 17.041], [3.188, 1.417, 16.431], [0.216, 7.033, 15.367], [6.896, 11.407, 17.139]]}, "notes_on_the_results": {"known_limit": "Where our DFT code holds a lanthanide's 4f shell in the core, it uses pslibrary's PAW files with an added f projector. That projector was set by agreement with VASP, so a repeat in VASP isn't wholly independent. "}, "run_times": ["melt and quench of 2 cells with the learned potential PET-MAD, 64 runs (170 atoms): 2,153 to 7,219 s each on 4 vCPUs (AMD EPYC, Intel Xeon).", "r²SCAN relaxation in our DFT code, 128 runs (170 atoms): 154 to 1,458 s each on 16 vCPUs (AMD EPYC, Intel Xeon).", "HSE06 single point in our DFT code, 4 runs (170 atoms): 589 to 889 s each on 16 vCPUs (AMD EPYC, Intel Xeon)."]}